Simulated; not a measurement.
{"formula": "HfSbTe", "space_group": "Immm", "property": "Mössbauer parameters", "of": {"nucleus": "121Sb"}, "method": {"name": "r²SCAN+rVV10", "program": "dft", "known_error": "In our tests its isomer shifts missed 16 measured ones by 0.5 mm/s on average, and its quadrupole couplings missed 83 measured ones of various elements, three of them Sb's, by 10% in the median."}, "notes": ["The parameters are for atoms at rest. Velocities are for the γ ray of 37.13 keV. The coupling is eQVzz, for the ground level's tabulated quadrupole moment Q of −543 mb (Stone, IAEA, INDC(NDS)-0833, 2021).", "The isomer shift is against InSb, from the density at the nucleus by a straight line that is fitted to the measured shifts of 16 sites. In our tests that line put InSb itself at +0.47 mm/s, and not at zero. How well it ranks similar crystals hasn't been tested.", "Spin–orbit coupling is left out, which can move the gradients at and beside Hf, Sb and Te. In our tests it moved some heavy elements' by next to nothing, and Bi's in Bi₂Se₃ by over half."], "structure": {"cell": {"a": 3.886, "b": 5.757, "c": 13.444}, "sites": [["Hf", "4i", 0, 0, 0.3719], ["Sb", "4g", 0, 0.2429, 0], ["Te", "4j", 0.5, 0, 0.2093]], "relaxed_in": "r²SCAN+rVV10", "starting_structure": "a calculated one from the Alexandria database"}, "values": {"sites": {"Sb": {"isomer_shift_mm_per_s": 0.23, "quadrupole_coupling_mm_per_s": -11.82, "Vzz_1e21_V_per_m2": 27.0, "asymmetry": 0.34, "Vzz_axis": "along b (towards a neighbouring Sb)"}}}, "ground_state": {"method": "r²SCAN+rVV10", "program": "dft", "energy_above_hull_meV_per_atom": 0, "magnetic_order": "none"}, "notes_on_the_results": {"notes": ["By Löwdin's projections, Sb's valence shell holds 1.58 s and 3.50 p electrons, of which the p orbital along the axis of Vzz holds 0.97 electrons, and the two across it 1.26 each on average. These counts move charge from anions to cations, so they compare only between sites with like neighbours, and to about 0.03 electron. In our tests such counts followed large changes of a gradient, but not always those of about 10%. In a few test crystals an s electron was worth about −19 mm/s of shift, and a p electron +1.", "The remaining notes are on the crystal's structure and ground state.", "Spin–orbit coupling takes the ground state's density of states at the Fermi level from 0.15 to 0.11 per eV per atom."]}, "run_times": {"this_property": ["r²SCAN+rVV10 single point with electric field gradients, 2 runs (6 atoms): 13 s (1,296 k-points) and 20 s (3,000 k-points) on 16 vCPUs (AMD EPYC).", "r²SCAN+rVV10 single point (6 atoms, 588 k-points): 32 s on 4 vCPUs (AMD EPYC).", "Together these used 11 vCPU-minutes."]}}